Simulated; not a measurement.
{"formula": "RbInO", "space_group": "C2/m", "property": "electric field gradients and quadrupole couplings", "method": {"name": "r²SCAN+rVV10", "program": "dft", "known_error": "In our tests on 74 crystals, 83 quadrupole couplings of various elements lay typically 10% from the measured ones, and within 25% four times in five, though small ones can be far off."}, "notes": ["The gradients are for atoms at rest. Vzz is the tensor's principal value of largest size. A coupling is the size of eQVzz/h, for the isotope's tabulated quadrupole moment Q (Stone, IAEA, INDC(NDS)-0833, 2021).", "Spin–orbit coupling is left out, which can move the gradients at and beside In. In our tests it moved some heavy elements' by next to nothing, and Bi's in Bi₂Se₃ by over half.", "The remaining notes are on the crystal's structure and ground state.", "The gap of an oxide of Zn, Cd, In or tetravalent Sn in r²SCAN+rVV10 is often half the real one."], "caution": "Some of these results are doubtful; see the notes after them.", "structure": {"cell": {"a": 13.626, "b": 3.505, "c": 6.39, "beta": 106.61}, "sites": [["Rb", "4i", 0.117, 0, 0.339], ["In", "4i", 0.3494, 0, 0.1455], ["O", "4i", 0.249, 0, 0.8063]], "relaxed_in": "r²SCAN+rVV10", "starting_structure": "a calculated one, made by putting other elements into a structure from the Materials Project or the Crystallography Open Database and relaxing it with the learned potential PET-OMat"}, "values": {"sites": {"Rb": {"Vzz_1e21_V_per_m2": -4.4, "asymmetry": 0.9, "isotope": "87Rb", "quadrupole_coupling_size_MHz": 14.2, "highest_NQR_line_MHz": 7.99}, "In": {"Vzz_1e21_V_per_m2": -20.5, "asymmetry": 0.35, "Vzz_axis": "at 38° to its shortest bond (to O)", "isotope": "115In", "quadrupole_coupling_size_MHz": 384, "highest_NQR_line_MHz": 63.3}, "O": {"Vzz_1e21_V_per_m2": -2.56, "asymmetry": 0.2, "isotope": "17O", "quadrupole_coupling_size_MHz": 1.59, "highest_NQR_line_MHz": 0.472}}}, "ground_state": {"method": "r²SCAN+rVV10", "program": "dft", "energy_above_hull_meV_per_atom": 19, "magnetic_order": "none"}, "notes_on_the_results": {"notes": ["By Löwdin's projections, In's p orbital along the axis of Vzz holds 0.73 electrons, and the two across it 0.37 each on average. These counts move charge from anions to cations, so they compare only between sites with like neighbours, and to about 0.03 electron. In our tests such counts followed large changes of a gradient, but not always those of about 10%.", "Where the asymmetry is near 1, Vzz's sign and axis say little."]}, "run_times": {"this_property": ["r²SCAN+rVV10 single point with electric field gradients (6 atoms, 288 k-points): 21 s on 4 vCPUs (Intel Xeon).", "r²SCAN+rVV10 single point (6 atoms, 288 k-points): 28 s on 4 vCPUs (Intel Xeon).", "Together these used 3.3 vCPU-minutes."]}}